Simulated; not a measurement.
{"formula": "ScMgAuSn", "space_group": "Pmmm", "property": "optical response and colour of a metal", "method": {"name": "r²SCAN", "program": "dft", "known_error": "In our tests on 21 metals, its reflectance near 633 nm missed the measured one by 4 percentage points in the median, but by 19 to 28 in copper, TiN and AuAl₂, and in an earlier test by 38 in VN."}, "notes": ["The spectrum is that of independent particles, without local fields or spin–orbit coupling. The free electrons' damping isn't calculated, but taken as 0.1 eV. The transitions between bands are smeared by 0.1 eV, and their lifetimes, which would smooth peaks and dips, are left out.", "A reflectance is a flat surface's at normal incidence, and the colour is that of its mirror reflection in daylight. They and ε are means over polarisations. The film is free-standing and has that mean ε, and the sunlight is AM1.5G. The sphere is far smaller than the wavelength, and a value for a range is a mean over photon energy.", "r²SCAN puts the filled d bands of Au too high, so any transitions from them begin too low, in a true metal by some tenths of an eV.", "The lowest plasmon is taken as the first energy at which ε₁ rises through zero with an ε₂ under 2, or under 5 if that zero is sharp. The strongest peak of energy loss can lie far higher. Over 8 eV ε₁ often grazes zero, so the plasmon can be many eV wide, and another zero could have counted. Its energy hasn't been tested against measurement."], "values": {"unscreened_plasma_energy_of_free_electrons_eV": 5.33, "least_unscreened_plasma_energy_over_polarisations_eV": 4.86, "polarisation_of_plasmon_and_onset": "along c", "lowest_plasmon_eV": 13.12, "interband_onset_eV": null, "reflectance_percent": {"450 nm": 55, "550 nm": 55, "633 nm": 54, "650 nm": 54}, "permittivity_at_633_nm": {"ε1": 0.69, "ε2": 21}, "interband_ε2": {"0.5 eV": 40, "0.75 eV": 27, "1 eV": 21, "1.25 eV": 17, "1.5 eV": 19, "2 eV": 21, "3 eV": 13, "5 eV": 7.6}, "colour_CIELAB": {"L*": 79, "a*": -1, "b*": 1, "C*": 1}, "sunlight_absorbed_by_an_opaque_piece_percent": 41, "daylight_through_a_10_nm_film_percent": 22, "width_of_hyperbolic_range_eV": 0.0, "absorption_of_a_small_sphere_in_water_um2_per_um3": {"400 to 700 nm": 16, "700 to 1350 nm": 6.6}, "mean_interband_ε2_from_800_to_2500_nm": 23}, "structure": {"cell": {"a": 4.054, "b": 4.357, "c": 4.552}, "sites": [["Sc", "1a", 0, 0, 0], ["Mg", "1g", 0, 0.5, 0.5], ["Au", "1d", 0.5, 0, 0.5], ["Sn", "1f", 0.5, 0.5, 0]], "relaxed_in": "r²SCAN", "starting_structure": "a calculated one from the Alexandria database"}, "ground_state": {"method": "r²SCAN", "program": "dft", "energy_above_hull_meV_per_atom": 100, "magnetic_order": "none"}, "notes_on_the_results": {"notes": ["The free electrons' plasma energy is 5.33 eV (4.9 along a, 5.4 along b and 5.7 along c). The plasmon is given for light polarised along c, where the crystal conducts best. That polarisation's ε₁ first rises through zero at 1.31 eV, but with an ε₂ of 18 that is too damped to count as a plasmon. The lowest zero that is sharp, or has little loss, is the plasmon at 13.12 eV.", "Up to 8 eV, the mean ε₂ of the transitions between bands has a local peak of 21 at 2.0 eV. For light polarised along c, the ε₂ of the transitions between bands is already over 1 at 0.3 eV, the lowest energy that is looked at, so no onset is given. A clear window, in which it stays under 1 just above the plasmon, is looked for only where the plasmon lies under 5 eV.", "At 633 nm, by axis, ε is −0.59 + 19i along a, 5.2 + 19i along b and −2.6 + 26i along c. Depending on the polarisation, it reflects 53% along a, 50% along b and 60% along c, a contrast of 10 points.", "The absorption of a small sphere of it in water has no strong, clear peak between 0.5 and 5 eV, but rises to 66 μm² per μm³ by 5 eV. The sphere's plasmon needs ε₁ near −3.5 and a small ε₂.", "From 1.31 eV to 2.71 eV, ε₁ is negative for one polarisation and positive for another, and that is the widest of several such stretches. But to count as hyperbolic it has to be larger in size than ε₂ in both, and no such range is 0.05 eV wide. Within that stretch it comes nearest at 2.08 eV, where ε is −1.8 + 18i along a, 4.3 + 21i along b and −5.1 + 25i along c."]}, "run_times": {"this_property": ["r²SCAN single point with independent-particle optics (4 atoms, 720 k-points, 360-point k-mesh for the optics, 58 bands, k·p interpolation between the k-points): 43 s on 4 vCPUs (AMD EPYC)."]}}